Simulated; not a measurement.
{"molecule": "Zr(GeH3)(NMe2)3", "what": "How tris(dimethylamido)(germyl)zirconium ionises, takes up an electron and breaks into ions, in the gas", "formula": "C6H21GeN3Zr", "ligands": {"GeH3": "germyl", "NMe2": "dimethylamido"}, "about": "Each species is calculated as one molecule in vacuum, in its lowest form found. Molecules are chosen to fill series, and some have never been made.", "series": ["The ions of M(GeH3)(NMe2)3, in the gas", "The ions of Zr(NMe2)3X, in the gas", "Ions by the loss of GeH3 from M(GeH3)(NMe2)3, in the gas", "Ions by the loss of X from Zr(NMe2)3X, in the gas", "Ions by the loss of NMe2 from M(GeH3)(NMe2)3, in the gas", "Ions by the loss of NMe2 from Zr(NMe2)3X, in the gas"], "method": {"program": "PySCF 2.15.1, with density fitting. Our own code converges most of its orbitals, by direct minimisation, moves the atoms, and does some of its sums in a faster order.", "structures": "Relaxed in ωB97X-D3(BJ) and def2-TZVP (def2-SVP on C and H past 12 atoms), with core potentials beyond Kr, and with diffuse s and p functions for an anion. Differences of its forces gave the harmonic vibrations. Hirshfeld's charges and spins rest on spherical, spin-restricted Hartree–Fock atoms in their ground configurations, with fractional fillings.", "search": "A neutral's shapes, conformers and spins were searched with the learned potential OrbMol-v2, and then with DFT. Each ion was relaxed in its likely spins, first in def2-SVP, from the neutral's structure, from forms that the potential proposed and, with up to 8 atoms, from stretched and bent ones. NMe2⁺ also started with a hydrogen moved on to the radical's N, O or S. An ion is given in the lowest form that any start reached, even if its bonds changed. Other isomers weren't searched for, and may lie lower.", "energies": "Differences of single points on those structures, with all electrons and scalar relativity (X2C), in x2c-TZVPPall with diffuse s, p and d functions (on H, x2c-TZVPall with a diffuse s). Each electronic state is the lowest found in ωB97X-D3(BJ), and the other methods start from it. Open shells are unrestricted, and so is a singlet where that was found to lower it. The main method is ωB97M-V, whose VV10 term is added after convergence, and B2GP-PLYP is a double hybrid. Each species has the spin that is lowest in ωB97M-V, unless all three other functionals put another lower. PBE0, and r²SCAN more so, tend to spread a hole or an extra electron too widely, which makes such ions too stable. An anion counts only if it holds its electron, in ωB97M-V and at its own structure, since the energy of one that doesn't depends on the basis.", "shared_terms": "Every method's value includes the same spin–orbit shift, from two-component X2C with Boettger's screening, in a split-valence basis, with 30% exact and 70% non-collinear Slater exchange, whose spin part is scaled where a transition metal's spin would otherwise change. In tests that scaling itself lowered a state by up to 0.14 eV (2% of an ionisation energy), and which states had it isn't recorded. The shift can also miss much of a degenerate level's lowering, which matters most in small radicals of heavy metals. Adiabatic values and thresholds are for 0 K, with the same unscaled zero-point energies. Vertical ones have none. An affinity is positive where the anion lies below the neutral.", "neutrals_whose_search_was_refined_in_PBE0-D3(BJ)_in_dft": ["Zr(GeH3)(NMe2)3", "Zr(NMe2)3", "GeH3", "NMe2"]}, "checks_against_measurements": ["On 24 measured vertical ionisation energies of transition metals' compounds (d⁰ and d¹⁰ halides and oxides, metallocenes and two carbonyls), ωB97M-V is off by a mean of 0.22 eV (2.3%), which passes the limit of 5% that was set beforehand, as do its trends. It had no case like this one, so this counts as unchecked.", "On 23 measured adiabatic ionisation energies of transition metals' compounds (small oxides, carbonyls, Cp compounds and three monofluorides), ωB97M-V is off by a mean of 0.22 eV (2.9%), which passes the limit of 5% that was set beforehand, as do its trends. It had no case like this one, so this counts as unchecked.", "On 36 measured adiabatic electron affinities of transition metals' compounds (mostly oxides and carbonyls, with only two halides), ωB97M-V is off by a mean of 0.20 eV (9.8%), which passes the limit of 12% that was set beforehand, as do its trends. It had no case like this one, so this counts as unchecked.", "On 14 measured vertical detachment energies (two thirds of them of metal halides' closed-shell anions), ωB97M-V is off by a mean of 0.13 eV (2.7%), but that is too few to judge. It gave no value for 1 more. Its mean signed error is -2.0%, and its largest is 0.22 eV. Its differences between related molecules are 17% off, and 5 of the 5 that are clearly not zero have the right sign. The other methods' mean errors are PBE0-D3(BJ) 11.1% on 14, r²SCAN-D4 15.0% on 14, B2GP-PLYP-D3(BJ) 5.4% on 14, CCSD(T) 1.2% on 14.", "On 16 measured thresholds of dissociative ionisation (of halomethanes, three hydrides and three carbonyls), ωB97M-V is off by a mean of 0.25 eV (2.1%), which passes the limit of 3% that was set beforehand, as do its trends. It had no case like this one, so this counts as unchecked.", "Vertical affinities and the other thresholds have no check of their own."], "check_of_the_search": "120 of these molecules, of up to 25 atoms, were drawn at random and calculated again from other starts, with twice the search. Of 63 main-group ones, 59 kept their ionisation energies and adiabatic affinity within 0.05 eV (about 0.5% of an ionisation energy), and in 1 a value changed by over 0.2 eV or only one search found the ion. Of 57 with a transition metal, 54 kept their ionisation energies and adiabatic affinity within 0.05 eV (about 0.5% of an ionisation energy), and in none a value changed by over 0.2 eV or only one search found the ion.", "check_in_a_second_code": "Psi4 1.11 repeated ωB97M-V's single points for 56 small molecules drawn at random, from its own first guess and with no search for the electronic state. Of 99 adiabatic ionisation energies and affinities, 88 agree within 0.02 eV (about 0.2% of an ionisation energy, or 1% of an affinity), and 9 differ by over 0.1 eV. In 8 of those Psi4's total energies are the higher, as they would be if it stopped in a higher state. The median difference is 0.3 meV. ", "ionisation": {"vertical_ionisation_energy": {"eV": {"ωB97M-V": 8.01, "PBE0-D3(BJ)": 7.59, "r²SCAN-D4": 7.26, "B2GP-PLYP-D3(BJ)": 7.87}, "agreement": "They agree on its sign, and span 0.75 eV (9% of ωB97M-V's).", "of_which_eV": {"spin–orbit": 0.0}}, "adiabatic_ionisation_energy": {"eV": {"ωB97M-V": 7.38, "PBE0-D3(BJ)": 7.12, "r²SCAN-D4": 7.03, "B2GP-PLYP-D3(BJ)": 7.2}, "agreement": "They agree on its sign, and span 0.35 eV (5% of ωB97M-V's).", "of_which_eV": {"zero-point": 0.06, "spin–orbit": 0.0}}, "the_ion's_relaxation_from_the_neutral's_structure_in_ωB97M-V_eV": -0.7, "the_orbital_that_is_emptied_in_ωB97M-V": {"percent_on": {"Ge 4p": 57, "Zr 4d": 13, "H 1s": 12, "Ge 4s": 5, "Zr 5s": 5, "beyond the free atoms' filled and partly filled shells": 4}, "rms_radius_Å": 1.8, "without_that_electron_it_is_a": "doublet"}}, "attachment": {"adiabatic_electron_affinity": {"eV": {"ωB97M-V": 0.21, "PBE0-D3(BJ)": 0.16, "r²SCAN-D4": 0.16, "B2GP-PLYP-D3(BJ)": -0.01}, "agreement": "They leave its sign open, as one is within 0.05 eV of zero, and span 0.22 eV (105% of ωB97M-V's).", "of_which_eV": {"zero-point": 0.16, "spin–orbit": 0.0}}, "anion's_vertical_detachment_energy": {"eV": {"ωB97M-V": 0.69, "PBE0-D3(BJ)": 0.64, "r²SCAN-D4": 0.6, "B2GP-PLYP-D3(BJ)": 0.49}, "agreement": "They agree on its sign, and span 0.20 eV (29% of ωB97M-V's).", "of_which_eV": {"spin–orbit": 0.0}}, "the_extra_electron's_orbital_in_the_relaxed_anion_in_ωB97M-V": {"percent_on": {"Zr 4d": 85, "H 1s": 5, "beyond the free atoms' filled and partly filled shells": 4}, "rms_radius_Å": 1.8, "without_that_electron_it_is_a": "singlet"}, "notes": ["At the neutral's structure, Zr(GeH3)(NMe2)3⁻ isn't bound in these calculations, so no vertical affinity is given.", "With its dipole of 4.4 D in ωB97M-V, the neutral may hold an electron very weakly at its own structure, farther out than these bases reach."]}, "breaking": {"a_threshold_is": "The least energy that an electron has to bring, for two parts at rest in their lowest forms. An ion can appear later than that, since no barrier or rate of breaking is calculated, and attachment happens only at the molecule's resonances, which aren't calculated either. A negative threshold means that the step gives out energy. To break a bond into neutrals or an ion pair, an electron usually has to excite the molecule first, which can take several eV more than the energy given. Only the breaks that are listed were calculated, and another, such as one within a ligand or the loss of H2 or HX, may need less.", "breaks": [{"parts": [{"species": "Zr(NMe2)3", "name": "tris(dimethylamido)zirconium", "spins": {"Zr(NMe2)3": "doublet", "Zr(NMe2)3⁺": "singlet", "Zr(NMe2)3⁻": "singlet"}, "in_ωB97M-V_eV": {"adiabatic ionisation energy": 5.17, "adiabatic electron affinity": 0.08}}, {"species": "GeH3", "name": "germyl radical", "spins": {"GeH3": "doublet", "GeH3⁺": "singlet", "GeH3⁻": "singlet"}, "in_ωB97M-V_eV": {"adiabatic ionisation energy": 7.9, "adiabatic electron affinity": 1.63}}], "thresholds": [{"bond dissociation energy at 0 K": "Zr(GeH3)(NMe2)3 → Zr(NMe2)3 + GeH3", "eV": {"ωB97M-V": 2.92, "PBE0-D3(BJ)": 2.88, "r²SCAN-D4": 2.79, "B2GP-PLYP-D3(BJ)": 3.08}, "agreement": "They agree on its sign, and span 0.29 eV (10% of ωB97M-V's).", "of_which_eV": {"zero-point": -0.08, "spin–orbit": 0.0}}, {"dissociative ionisation": "e⁻ + Zr(GeH3)(NMe2)3 → Zr(NMe2)3⁺ + GeH3 + 2 e⁻", "eV": {"ωB97M-V": 8.09, "PBE0-D3(BJ)": 8.02, "r²SCAN-D4": 7.94, "B2GP-PLYP-D3(BJ)": 8.15}, "agreement": "They agree on its sign, and span 0.21 eV (3% of ωB97M-V's).", "of_which_eV": {"zero-point": -0.01, "spin–orbit": 0.0}, "dissociation_energy_of_Zr(GeH3)(NMe2)3⁺_into_these_in_ωB97M-V_eV": 0.71}, {"dissociative ionisation": "e⁻ + Zr(GeH3)(NMe2)3 → Zr(NMe2)3 + GeH3⁺ + 2 e⁻", "eV": {"ωB97M-V": 10.82, "PBE0-D3(BJ)": 10.89, "r²SCAN-D4": 10.95, "B2GP-PLYP-D3(BJ)": 10.98}, "agreement": "They agree on its sign, and span 0.16 eV (1% of ωB97M-V's).", "of_which_eV": {"zero-point": -0.06, "spin–orbit": 0.0}, "dissociation_energy_of_Zr(GeH3)(NMe2)3⁺_into_these_in_ωB97M-V_eV": 3.44}, {"dissociative attachment": "e⁻ + Zr(GeH3)(NMe2)3 → Zr(NMe2)3⁻ + GeH3", "eV": {"ωB97M-V": 2.84, "PBE0-D3(BJ)": 2.81, "r²SCAN-D4": 2.73, "B2GP-PLYP-D3(BJ)": 2.88}, "agreement": "They agree on its sign, and span 0.15 eV (5% of ωB97M-V's).", "of_which_eV": {"zero-point": -0.17, "spin–orbit": 0.0}, "dissociation_energy_of_Zr(GeH3)(NMe2)3⁻_into_these_in_ωB97M-V_eV": 3.05}, {"dissociative attachment": "e⁻ + Zr(GeH3)(NMe2)3 → Zr(NMe2)3 + GeH3⁻", "eV": {"ωB97M-V": 1.29, "PBE0-D3(BJ)": 1.31, "r²SCAN-D4": 1.21, "B2GP-PLYP-D3(BJ)": 1.56}, "agreement": "They agree on its sign, and span 0.35 eV (27% of ωB97M-V's).", "of_which_eV": {"zero-point": -0.14, "spin–orbit": 0.0}, "dissociation_energy_of_Zr(GeH3)(NMe2)3⁻_into_these_in_ωB97M-V_eV": 1.5}, {"ion pair": "e⁻ + Zr(GeH3)(NMe2)3 → Zr(NMe2)3⁺ + GeH3⁻ + e⁻", "eV": {"ωB97M-V": 6.46, "PBE0-D3(BJ)": 6.45, "r²SCAN-D4": 6.36, "B2GP-PLYP-D3(BJ)": 6.63}, "agreement": "They agree on its sign, and span 0.27 eV (4% of ωB97M-V's).", "of_which_eV": {"zero-point": -0.07, "spin–orbit": 0.0}}]}, {"parts": [{"species": "Zr(GeH3)(NMe2)2", "name": "bis(dimethylamido)(germyl)zirconium", "spins": {"Zr(GeH3)(NMe2)2": "doublet"}, "notes": ["Its ions weren't calculated here."]}, {"species": "NMe2", "name": "dimethylaminyl radical", "spins": {"NMe2": "doublet", "NMe2⁺": "singlet", "NMe2⁻": "singlet"}, "in_ωB97M-V_eV": {"adiabatic ionisation energy, to NMe2⁺ (rearranged)": 5.76, "adiabatic electron affinity": 0.47}, "notes": ["NMe2⁺ has 1 stretched or broken C–H bond (1.97 Å) and 1 new N–H contact at a bonding distance (1.02 Å).", "In the search's def2-SVP, the lowest form with the neutral's bonds is a triplet 3.2 eV higher, which may not be a minimum."]}], "thresholds": [{"bond dissociation energy at 0 K": "Zr(GeH3)(NMe2)3 → Zr(GeH3)(NMe2)2 + NMe2", "eV": {"ωB97M-V": 4.04, "PBE0-D3(BJ)": 3.88, "r²SCAN-D4": 3.78, "B2GP-PLYP-D3(BJ)": 4.18}, "agreement": "They agree on its sign, and span 0.40 eV (10% of ωB97M-V's).", "of_which_eV": {"zero-point": -0.15, "spin–orbit": 0.0}}, {"dissociative ionisation": "e⁻ + Zr(GeH3)(NMe2)3 → Zr(GeH3)(NMe2)2 + NMe2⁺ (rearranged) + 2 e⁻", "eV": {"ωB97M-V": 9.8, "PBE0-D3(BJ)": 9.77, "r²SCAN-D4": 9.77, "B2GP-PLYP-D3(BJ)": 9.91}, "agreement": "They agree on its sign, and span 0.14 eV (1% of ωB97M-V's).", "of_which_eV": {"zero-point": 0.0, "spin–orbit": 0.0}, "dissociation_energy_of_Zr(GeH3)(NMe2)3⁺_into_these_in_ωB97M-V_eV": 2.42}, {"dissociative attachment": "e⁻ + Zr(GeH3)(NMe2)3 → Zr(GeH3)(NMe2)2 + NMe2⁻", "eV": {"ωB97M-V": 3.57, "PBE0-D3(BJ)": 3.48, "r²SCAN-D4": 3.38, "B2GP-PLYP-D3(BJ)": 3.71}, "agreement": "They agree on its sign, and span 0.33 eV (9% of ωB97M-V's).", "of_which_eV": {"zero-point": -0.22, "spin–orbit": 0.0}, "dissociation_energy_of_Zr(GeH3)(NMe2)3⁻_into_these_in_ωB97M-V_eV": 3.78}]}], "notes": ["Some or all of the channels that give an ion of Zr(GeH3)(NMe2)2 are missing here, and they may need much less than those given."]}, "structures": [{"species": "Zr(GeH3)(NMe2)3", "spin": "singlet", "in_ωB97X-D3(BJ)": {"parts": [{"part": "Zr", "count": 1, "Hirshfeld_charge_e": 0.57}, {"part": "GeH3", "count": 1, "distances_Å": {"Zr–Ge": 2.752}, "Hirshfeld_charge_e": -0.27}, {"part": "NMe2", "count": 3, "distances_Å": {"Zr–N": 2.019}, "Hirshfeld_charge_e": -0.1}], "angles_degrees": {"Ge–Zr–N": [105], "N–Zr–N": [114]}, "zero_point_energy_eV": 7.322, "atoms_Å": "Zr 0.000 0.000 0.000; Ge -1.294 -2.320 -0.722; H -0.804 -3.603 0.007; H -1.182 -2.698 -2.225; H -2.827 -2.327 -0.464; C 3.122 -0.128 -0.786; N 1.962 -0.475 0.004; C 2.235 -1.450 1.048; H 3.923 0.312 -0.162; H 3.547 -1.012 -1.299; H 2.852 0.614 -1.554; H 2.958 -1.073 1.796; H 2.625 -2.398 0.634; H 1.303 -1.707 1.590; C 0.052 0.939 -2.703; N -0.501 1.344 -1.421; C -1.295 2.550 -1.483; H -0.739 0.754 -3.453; H 0.752 1.692 -3.115; H 0.613 -0.011 -2.600; H -0.698 3.412 -1.841; H -2.159 2.437 -2.166; H -1.681 2.804 -0.484; C -0.208 0.483 3.179; N -0.725 0.450 1.830; C -2.140 0.771 1.736; H -0.729 -0.241 3.834; H -0.322 1.486 3.634; H 0.865 0.235 3.182; H -2.762 0.071 2.324; H -2.361 1.802 2.076; H -2.487 0.690 0.686"}}, {"species": "Zr(GeH3)(NMe2)3⁺", "spin": "doublet", "⟨S²⟩_in_ωB97M-V": 0.76, "starts_relaxed": {"by the learned potential": 32, "by DFT": 3}, "in_ωB97X-D3(BJ)": {"parts": [{"part": "Zr", "count": 1, "Hirshfeld_charge_e": 0.69, "Hirshfeld_spin": 0.19}, {"part": "GeH3", "count": 1, "distances_Å": {"Zr–Ge": 2.758}, "Hirshfeld_charge_e": 0.15, "Hirshfeld_spin": 0.4}, {"part": "NMe2", "count": 3, "distances_Å": {"Zr–N": 2.005}, "Hirshfeld_charge_e": 0.05, "Hirshfeld_spin": 0.13}], "angles_degrees": {"Ge–Zr–N": [79, 80], "N–Zr–N": [117]}, "zero_point_energy_eV": 7.385, "atoms_Å": "Zr 0.000 0.000 0.000; Ge -1.582 -1.949 -1.142; H -1.235 -3.273 -0.446; H -1.236 -1.982 -2.638; H -3.042 -1.541 -0.900; C 1.887 -2.021 0.541; N 1.421 -1.270 -0.622; C 1.974 -1.756 -1.874; H 1.584 -3.082 0.497; H 2.985 -1.971 0.633; H 1.471 -1.595 1.477; H 1.714 -2.819 -2.026; H 3.074 -1.670 -1.880; H 1.573 -1.184 -2.722; C 0.008 1.285 -2.507; N -0.936 1.076 -1.411; C -2.276 1.541 -1.718; H 0.088 2.354 -2.764; H 1.026 0.951 -2.219; H -0.281 0.723 -3.413; H -2.281 2.626 -1.923; H -2.672 1.024 -2.610; H -2.958 1.341 -0.880; C -1.261 -1.752 2.419; N -1.107 -0.584 1.571; C -2.148 0.418 1.782; H -2.238 -2.236 2.239; H -1.211 -1.476 3.486; H -0.474 -2.490 2.211; H -3.152 0.028 1.534; H -2.155 0.771 2.827; H -1.972 1.309 1.147"}}, {"species": "Zr(GeH3)(NMe2)3⁻", "spin": "doublet", "⟨S²⟩_in_ωB97M-V": 0.75, "starts_relaxed": {"by the learned potential": 32, "by DFT": 3}, "in_ωB97X-D3(BJ)": {"parts": [{"part": "Zr", "count": 1, "Hirshfeld_charge_e": 0.44, "Hirshfeld_spin": 0.74}, {"part": "GeH3", "count": 1, "distances_Å": {"Zr–Ge": 2.77}, "Hirshfeld_charge_e": -0.48, "Hirshfeld_spin": 0.11}, {"part": "NMe2", "count": 1, "distances_Å": {"Zr–N": 2.089}, "Hirshfeld_charge_e": -0.29, "Hirshfeld_spin": 0.03}, {"part": "NMe2", "count": 1, "distances_Å": {"Zr–N": 2.107}, "Hirshfeld_charge_e": -0.35, "Hirshfeld_spin": 0.07}, {"part": "NMe2", "count": 1, "distances_Å": {"Zr–N": 2.105}, "Hirshfeld_charge_e": -0.32, "Hirshfeld_spin": 0.03}], "angles_degrees": {"Ge–Zr–N": [99, 114], "N–Zr–N": [106, 107, 115]}, "zero_point_energy_eV": 7.166, "atoms_Å": "Zr 0.000 0.000 0.000; Ge -1.730 -2.048 -0.698; H -1.736 -3.480 -0.033; H -1.885 -2.494 -2.207; H -3.228 -1.637 -0.406; C 2.563 -1.123 1.034; N 2.020 -0.509 -0.152; C 2.963 -0.428 -1.234; H 2.953 -2.148 0.851; H 3.395 -0.536 1.486; H 1.779 -1.217 1.813; H 3.338 -1.427 -1.552; H 3.860 0.177 -0.970; H 2.490 0.045 -2.110; C -1.419 1.321 -2.597; N -0.402 1.339 -1.577; C 0.349 2.571 -1.612; H -2.149 2.158 -2.489; H -0.993 1.410 -3.624; H -1.985 0.377 -2.557; H 0.882 2.723 -2.580; H -0.288 3.474 -1.458; H 1.118 2.580 -0.818; C 0.308 1.552 2.797; N -0.533 1.016 1.764; C -1.918 1.388 1.922; H 0.038 1.178 3.812; H 0.264 2.665 2.853; H 1.363 1.278 2.619; H -2.366 0.991 2.861; H -2.066 2.492 1.932; H -2.522 0.986 1.088"}}], "run_times": ["ωB97X-D3(BJ) relaxations of a neutral species, with its vibrations, and its single points in four functionals and with spin–orbit coupling, and its ions at that structure, its Hartree–Fock orbitals and its dipole in small fields, in PySCF, 2 runs (28 to 32 atoms): 2,622 to 2,903 s each on 16 vCPUs (AMD EPYC).", "search over the ions' shapes, conformers and spins, with the learned potential OrbMol-v2, 4 runs (4 to 32 atoms): 16 to 249 s each on 4 vCPUs (AMD EPYC).", "ωB97X-D3(BJ) relaxations of a cation, with its vibrations, and its single points in four functionals and with spin–orbit coupling, in PySCF, 2 runs (28 to 32 atoms): 1,220 to 3,070 s each on 16 vCPUs (AMD EPYC).", "ωB97X-D3(BJ) relaxations of an anion, with its vibrations, and its single points in four functionals and with spin–orbit coupling, in PySCF, 2 runs (28 to 32 atoms): 2,482 to 3,486 s each on 16 vCPUs (AMD EPYC).", "ωB97X-D3(BJ) relaxations of a neutral species, with its vibrations, and its single points in four functionals and with spin–orbit coupling, and its ions at that structure, its Hartree–Fock orbitals and its dipole in small fields, in PySCF, 2 runs (4 to 9 atoms): 92 to 333 s each on 4 vCPUs (AMD EPYC).", "ωB97X-D3(BJ) relaxations of a cation, with its vibrations, and its single points in four functionals and with spin–orbit coupling, in PySCF, 2 runs (4 to 9 atoms): 41 to 185 s each on 4 vCPUs (AMD EPYC, Intel Xeon).", "ωB97X-D3(BJ) relaxations of an anion, with its vibrations, and its single points in four functionals and with spin–orbit coupling, in PySCF, 2 runs (4 to 9 atoms): 52 to 236 s each on 4 vCPUs (AMD EPYC).", "search over shapes, conformers and spins, with the learned potential OrbMol-v2 (23 atoms): 70 s on 4 vCPUs (AMD EPYC).", "ωB97X-D3(BJ) relaxations of a neutral species, with its vibrations, and its single points in four functionals and with spin–orbit coupling, in PySCF (23 atoms): 1,735 s on 8 vCPUs (AMD EPYC)."]}